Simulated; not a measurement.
{"formula": "CoNiRh14", "space_group": "Amm2", "property": "magnetic ground state among collinear orders", "method": {"name": "r²SCAN", "program": "dft", "known_error": "On metals of V to Ni other than oxides and halides in our tests, it told rightly whether a magnet has a net moment or is an antiferromagnet in 82 of 96, made strong magnets' net moments 14% too large on average, and gave moments to 13 of 22 that have no magnetic order. Its competing phases and elements may have used any of our builds. Put on one zero, their energies agreed within 0.13 meV per atom in nine of ten, but about one magnetic run in fifty ended in another state."}, "notes": ["The moments are spins alone, and a site's is that within a sphere whose radius is about 0.4 of its atom's shortest bond.", "A label such as Rh3 counts that element's sites, in the structure's order.", "r²SCAN puts the magnetic metals Cr, Fe and Co too low in energy beside many of their compounds, so one that has been made can seem unstable, most of all where that element is among its competing phases.", "Plain r²SCAN's moments in the antiferromagnetic metals that we tested were about right where the measured ones are large, but 1 to 2 μB too high where those are about 2 μB or less. Plain r²SCAN also gives moments, small or large, to many metals that have no magnetic order."], "caution": "Some of these results are doubtful; see the notes after them.", "structure": {"cell": {"a": 8.698, "b": 5.358, "c": 9.254}, "sites": [["Co", "2a", 0, 0, 0], ["Ni", "2a", 0, 0, 0.4991], ["Rh", "2b", 0.5, 0, 0.1663], ["Rh", "2b", 0.5, 0, 0.6662], ["Rh", "4c", 0.2462, 0, 0.8343], ["Rh", "4c", 0.2471, 0, 0.3336], ["Rh", "4d", 0, 0.2501, 0.751], ["Rh", "4e", 0.5, 0.2496, 0.917], ["Rh", "8f", 0.2435, 0.25, 0.082]], "relaxed_in": "r²SCAN", "starting_structure": "a calculated one from the Alexandria database"}, "values": {"magnetic_order": "antiferromagnetic", "kind_of_order_is_decided_in_this_method": true, "net_moment_μB_per_formula_unit": 0.0, "site_moments_μB": {"Co": [2.28, -2.28], "Ni": [1.02, -1.02], "Rh3": [0.3, -0.3], "Rh4": [0.33, -0.33], "Rh5": [0.59, -0.59], "Rh7": [0.48, -0.48]}, "list_of_orders": [{"order": "the ground state's order (spins opposed in none of the Co–Ni pairs at 2.68 Å, none at 4.62 Å and all of the Co–Co pairs at 8.70 Å)", "energy_meV_per_magnetic_atom": -27}, {"order": "parallel spins", "energy_meV_per_magnetic_atom": 0}, {"order": "spins opposed in none of the Co–Ni pairs at 2.68 Å, all at 4.62 Å and all of the Co–Co pairs at 8.70 Å", "energy_meV_per_magnetic_atom": 27}, {"order": "spins opposed in all of the Co–Ni pairs at 2.68 Å, none at 4.62 Å and all of the Co–Co pairs at 8.70 Å (0.6 μB on Ni)", "energy_meV_per_magnetic_atom": 52}]}, "ground_state": {"method": "r²SCAN", "program": "dft", "energy_above_hull_meV_per_atom": 37}, "notes_on_the_results": {"notes": ["By their coarse meshes of k-points, the list's energies can be several meV off.", "Spins are parallel out to 8.04 Å, and opposed in all of the Co–Co pairs at 8.70 Å and in all of the Ni–Ni pairs at 8.70 Å. The spins form alternating (100) layers, 8.7 Å apart.", "This is the lowest state found from 14 collinear starts. The list's distances and energies, per Co or Ni atom, are from rougher runs with fewer k-points, on the structure relaxed from parallel spins. With the full k-points, and relaxed only where that promised a gain, this state lies 27 meV per Co or Ni atom below parallel spins. Relaxing this order promised next to no gain, so its structure is the one to which the parallel start relaxed. The list leaves out further states, from +47 up."]}}